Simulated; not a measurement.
{"material": "amorphous SiO₂/largely crystalline HfO₂ with an oxide layer of 75% B and 25% Zr", "family": "dipole layers between amorphous silica and largely crystalline hafnia", "design": {"dopant": "B", "codopant": "Zr", "share": 25}, "added_cations_1e14_per_cm2": {"B": 5.44, "Zr": 1.81}, "method": "Learned potentials made this structure. NEP89 quenched the two films, and PET-MAD relaxed them, and then, with every mass set to 25 u, melted the middle of the stack at 5000 K, held it at 3200 K for 4.5 ps, cooled it to 1400 K in 9 ps and then to 100 K, and relaxed it. r²SCAN at 500 eV (PAW, Γ point, dipole correction) then relaxed it for up to 12 steps, towards 0.12 eV/Å. Atoms tagged 0 stayed where the potentials put them, and those tagged 2 moved as one body. The undoped stacks' and crystalline oxides' values were calculated beforehand in the DFT code, with the same PAW files. A threshold shift is the vacuum step of a blank, which is the same stack with a layer of HfO₂, less this stack's.", "check_against_measurements": "This method missed its check: for six elements, differences between mean shifts were 0.32 V off, where 0.25 was allowed and predicting no change gives 0.44. That supports a large change's direction, and not its size. The other quantities are unchecked. No measured shift was compared for B. No measured shift was compared for Zr.", "limits": "There is no silicon channel, gate metal or fixed charge, and the layer was put at the interface by hand. The potentials have no explicit long-range electrostatics. PET-MAD's energies favour large dipoles more than r²SCAN's do, so it probably exaggerates differences between layers. The slab's free faces can set its gap. The melt's height is fixed by an assumed volume for each oxide, which the added thickness mostly repeats.", "note": "This is one small glass. Its step scatters from glass to glass by 0.6 to 1.2 V, depending on the layer, so only the mean of many is a prediction. A state's shares are as the DFT code divides it among the atoms, and another division would give other shares.", "zero_of_the_shifts": "The blank only adds HfO₂ to HfO₂, which should shift nothing, yet its vacuum step lies 0.26 ± 0.05 V from that of the stack with no layer, for an unknown cause. So the zero of these shifts is unsure by about that much, and those from the blank were mostly more negative than the measured ones. This layer's mean shift is negative from the blank and positive from the stack with no layer, so the calculation doesn't show which way it moves a threshold.", "threshold_shift_of_all_cells_V": {"mean": -0.006, "standard_error": 0.083, "cells": 126, "mean_from_the_stack_with_no_layer": 0.252}, "r2SCAN": {"vacuum_step_hafnia_less_silica_eV": -2.109, "slab_gap_eV": 3.629, "highest_filled_state_shares": {"O": 0.95, "Si": 0.02, "Hf": 0.01, "B": 0.02, "Zr": 0.0}, "lowest_empty_state_shares": {"O": 0.41, "Si": 0.0, "Hf": 0.59, "B": 0.0, "Zr": 0.0}, "threshold_shift_V": 0.333, "largest_force_left_eV_per_angstrom": 0.063, "dopants": {"B": {"effective_coordination_number": 3.08, "oxygen_bond_angstrom": 1.388, "share_of_its_oxygens_on_Si": 0.39, "share_of_its_oxygens_on_Hf": 0.61}, "Zr": {"effective_coordination_number": 4.02, "oxygen_bond_angstrom": 1.982, "share_of_its_oxygens_on_Si": 0.88, "share_of_its_oxygens_on_Hf": 0.12}}, "Si_O_Si_bridges": 38, "oxygens_on_one_Si": 20, "O_O_bonds": 0}, "structure_from_the_learned_potentials": {"cell_angstrom": [10.5, 10.5, 29.0], "elements": "O O Si O Si Si Si O O O O Si O O O O O O O Si O Si O Si O Si Si O O Si O Si O O O O O Si O O Si O Si Si O O Si O O O O Si Si O O O Si O Si O O O O O O O O Si O Si Si O O O O O Hf O O Hf Hf Hf O O Hf O O O O O Hf O O Hf Hf Hf Hf O O O O O Hf O Hf O O O Hf O O O O O O O Hf Hf Hf Hf Hf O Hf Hf O O O O O O Hf O O Hf O O O Hf O O Hf O O O O O B Zr B Zr B O O O O O B O O O O B O O B", "tags": "101011100100100101101010100100100100001110111010000001001110011101100010112121111111211222211212121111211221211222221111112121111111211112211111111111111111111111111", "positions_angstrom": [[7.431, 4.941, 10.478], [4.858, 1.587, 7.586], [5.128, 6.917, 9.477], [4.294, 5.002, 6.665], [0.495, 3.498, 11.533], [2.994, 1.461, 11.494], [7.87, 8.056, 16.14], [9.667, 4.363, 6.069], [8.791, 8.791, 8.212], [9.881, 3.322, 12.685], [9.619, 6.216, 7.732], [8.195, 3.984, 6.69], [2.661, 7.101, 12.499], [8.882, 0.385, 5.118], [7.023, 5.058, 6.334], [10.028, 3.815, 10.244], [2.601, 3.229, 5.853], [5.417, 8.775, 12.425], [7.809, 2.38, 10.557], [2.325, 1.642, 5.954], [9.646, 5.888, 15.091], [7.65, 1.052, 5.964], [0.054, 0.234, 15.2], [9.894, 7.629, 8.469], [8.228, 8.778, 14.752], [5.708, 5.776, 6.922], [1.197, 8.036, 6.193], [9.893, 6.665, 12.662], [0.794, 8.129, 7.79], [0.125, 5.529, 6.639], [5.867, 8.281, 9.92], [8.999, 10.402, 8.218], [2.305, 1.253, 7.557], [9.086, 8.118, 17.194], [0.942, 1.291, 5.211], [7.701, 0.554, 7.516], [5.988, 5.991, 8.509], [3.509, 1.893, 8.464], [2.754, 10.403, 11.982], [10.396, 9.046, 12.202], [2.348, 5.556, 12.833], [0.524, 9.231, 5.34], [6.53, 8.91, 11.251], [3.98, 0.272, 15.529], [1.516, 2.217, 11.459], [8.339, 3.732, 8.287], [0.124, 6.725, 14.102], [3.242, 3.494, 8.473], [4.696, 9.592, 7.03], [5.389, 7.23, 6.26], [7.774, 2.646, 5.911], [4.857, 0.524, 6.329], [4.173, 8.086, 6.938], [5.168, 5.913, 10.8], [3.883, 7.493, 8.431], [3.593, 0.827, 5.345], [8.409, 3.758, 9.916], [4.238, 10.083, 17.005], [9.557, 7.83, 11.555], [1.544, 5.079, 7.299], [6.196, 0.616, 5.43], [4.149, 2.096, 12.401], [3.617, 4.859, 13.51], [10.007, 7.398, 10.073], [0.556, 6.672, 5.572], [9.193, 0.34, 9.763], [1.284, 5.539, 14.138], [10.387, 0.167, 5.698], [2.803, 8.039, 6.077], [2.924, 4.26, 7.068], [8.181, 0.861, 10.933], [10.269, 0.291, 7.308], [4.926, 2.752, 20.359], [8.397, 1.03, 21.046], [6.04, 4.546, 22.058], [3.956, 2.679, 17.286], [1.765, 6.293, 23.035], [0.284, 8.305, 19.699], [7.863, 2.8, 13.939], [1.339, 6.427, 19.161], [5.837, 2.584, 13.486], [1.555, 9.853, 19.185], [1.532, 2.861, 17.227], [8.365, 8.005, 21.142], [9.45, 1.044, 22.813], [0.19, 0.76, 19.572], [9.82, 3.004, 18.904], [6.038, 1.046, 22.066], [8.236, 2.794, 23.16], [3.094, 8.044, 22.997], [6.928, 6.299, 21.44], [5.203, 0.822, 14.642], [7.396, 2.864, 19.479], [1.765, 9.79, 23.039], [4.115, 8.047, 21.145], [6.928, 2.795, 21.441], [1.303, 2.576, 19.26], [8.234, 6.288, 23.156], [7.328, 6.402, 19.322], [5.033, 3.663, 14.91], [1.936, 4.51, 19.584], [2.469, 8.074, 18.478], [9.452, 4.545, 22.8], [3.293, 9.347, 14.848], [5.475, 6.343, 17.811], [3.09, 1.042, 22.986], [0.013, 2.786, 22.097], [7.556, 6.398, 16.05], [6.928, 9.796, 21.444], [8.429, 4.598, 21.034], [2.462, 6.539, 21.008], [8.233, 9.79, 23.166], [0.012, 6.292, 22.1], [0.012, 9.79, 22.108], [6.037, 8.046, 22.067], [0.725, 4.539, 23.873], [3.777, 4.596, 20.867], [3.911, 1.059, 21.117], [5.52, 3.011, 18.318], [8.431, 4.567, 18.88], [0.708, 4.344, 15.974], [6.672, 4.501, 17.652], [9.45, 8.044, 22.809], [8.92, 7.873, 19.161], [3.092, 4.546, 22.985], [9.892, 6.018, 19.168], [2.779, 1.025, 19.294], [2.592, 9.709, 21.113], [10.041, 3.177, 14.976], [4.874, 6.249, 21.067], [5.694, 9.71, 18.275], [5.06, 9.944, 20.378], [0.725, 1.044, 23.882], [8.664, 1.17, 18.947], [1.36, 6.173, 17.054], [6.512, 8.44, 16.93], [4.538, 4.936, 18.917], [1.764, 2.791, 23.033], [0.724, 8.039, 23.88], [7.657, 9.654, 19.377], [2.371, 7.928, 16.441], [6.453, 1.106, 18.114], [8.763, 0.682, 12.431], [2.492, 2.688, 21.156], [9.198, 4.772, 16.953], [1.091, 9.805, 17.151], [2.841, 2.551, 16.455], [3.51, 8.883, 12.885], [8.711, 5.658, 16.058], [9.542, 9.934, 13.752], [6.184, 4.95, 11.155], [5.041, 7.862, 19.071], [0.794, 7.996, 14.798], [3.514, 1.327, 9.949], [4.047, 6.865, 16.505], [5.991, 4.081, 12.148], [3.797, 4.114, 14.64], [1.539, 4.761, 11.698], [9.462, 0.466, 17.275], [2.785, 1.356, 15.704], [6.813, 10.474, 10.92], [0.035, 0.018, 16.547], [2.719, 3.772, 15.464], [7.958, 8.19, 11.626], [9.197, 3.072, 13.869]]}, "structure_after_r2SCAN": {"cell_angstrom": [10.5, 10.5, 29.0], "elements": "O O Si O Si Si Si O O O O Si O O O O O O O Si O Si O Si O Si Si O O Si O Si O O O O O Si O O Si O Si Si O O Si O O O O Si Si O O O Si O Si O O O O O O O O Si O Si Si O O O O O Hf O O Hf Hf Hf O O Hf O O O O O Hf O O Hf Hf Hf Hf O O O O O Hf O Hf O O O Hf O O O O O O O Hf Hf Hf Hf Hf O Hf Hf O O O O O O Hf O O Hf O O O Hf O O Hf O O O O O B Zr B Zr B O O O O O B O O O O B O O B", "tags": "101011100100100101101010100100100100001110111010000001001110011101100010112121111111211222211212121111211221211222221111112121111111211112211111111111111111111111111", "positions_angstrom": [[7.372, 5.062, 10.48], [4.858, 1.587, 7.586], [5.128, 6.967, 9.438], [4.294, 5.002, 6.665], [0.383, 3.673, 11.552], [2.928, 1.688, 11.464], [7.566, 8.613, 16.037], [9.667, 4.363, 6.069], [8.791, 8.791, 8.212], [9.787, 3.278, 12.669], [9.619, 6.216, 7.732], [8.195, 3.984, 6.69], [2.456, 7.43, 12.415], [8.882, 0.385, 5.118], [7.023, 5.058, 6.334], [9.93, 4.004, 10.273], [2.601, 3.229, 5.853], [5.272, 9.012, 12.308], [7.701, 2.515, 10.497], [2.325, 1.642, 5.954], [9.414, 6.458, 15.074], [7.65, 1.052, 5.964], [-0.262, 0.792, 15.094], [9.894, 7.629, 8.469], [7.972, 9.229, 14.622], [5.708, 5.776, 6.922], [1.197, 8.036, 6.193], [9.719, 6.981, 12.627], [0.794, 8.129, 7.79], [0.125, 5.529, 6.639], [5.832, 8.357, 9.828], [8.999, 10.402, 8.218], [2.305, 1.253, 7.557], [8.752, 8.738, 17.12], [0.942, 1.291, 5.211], [7.701, 0.554, 7.516], [5.988, 5.991, 8.509], [3.509, 1.893, 8.464], [2.593, 10.664, 11.994], [10.266, 9.348, 12.044], [2.131, 5.914, 12.846], [0.524, 9.231, 5.34], [6.404, 9.093, 11.135], [3.647, 0.697, 15.478], [1.495, 2.493, 11.372], [8.339, 3.732, 8.287], [-0.09, 7.202, 14.052], [3.242, 3.494, 8.473], [4.696, 9.592, 7.03], [5.389, 7.23, 6.26], [7.774, 2.646, 5.911], [4.857, 0.524, 6.329], [4.173, 8.086, 6.938], [5.118, 6.032, 10.793], [3.883, 7.493, 8.431], [3.593, 0.827, 5.345], [8.336, 3.88, 9.9], [3.763, 10.492, 16.981], [9.443, 8.099, 11.46], [1.544, 5.079, 7.299], [6.196, 0.616, 5.43], [4.058, 2.326, 12.4], [3.428, 5.234, 13.485], [9.972, 7.473, 10.076], [0.556, 6.672, 5.572], [9.112, 0.414, 9.751], [1.121, 6.078, 14.19], [10.387, 0.167, 5.698], [2.803, 8.039, 6.077], [2.924, 4.26, 7.068], [8.024, 0.986, 10.832], [10.269, 0.291, 7.308], [4.555, 3.347, 20.25], [8.012, 1.64, 20.938], [5.657, 5.157, 21.945], [3.59, 3.132, 17.263], [1.383, 6.903, 22.922], [-0.085, 8.901, 19.618], [7.731, 3.019, 13.967], [0.964, 7.024, 19.069], [5.694, 2.844, 13.538], [1.186, 10.449, 19.09], [1.195, 3.342, 17.144], [7.975, 8.609, 21.039], [9.068, 1.655, 22.7], [-0.196, 1.338, 19.485], [9.46, 3.594, 18.834], [5.656, 1.656, 21.952], [7.854, 3.404, 23.046], [2.712, 8.655, 22.883], [6.545, 6.909, 21.327], [4.982, 1.154, 14.727], [7.022, 3.459, 19.37], [1.383, 10.4, 22.925], [3.733, 8.648, 21.019], [6.546, 3.406, 21.327], [0.94, 3.157, 19.176], [7.852, 6.899, 23.042], [6.963, 6.991, 19.212], [4.795, 3.97, 14.894], [1.56, 5.103, 19.462], [2.143, 8.664, 18.455], [9.07, 5.155, 22.687], [3.008, 9.778, 14.767], [5.166, 6.91, 17.729], [2.708, 1.653, 22.873], [-0.369, 3.397, 21.984], [7.289, 6.952, 15.991], [6.546, 10.407, 21.33], [8.046, 5.2, 20.926], [2.086, 7.127, 20.908], [7.851, 10.401, 23.053], [-0.37, 6.902, 21.986], [-0.37, 10.401, 21.995], [5.655, 8.657, 21.954], [0.343, 5.15, 23.76], [3.408, 5.2, 20.753], [3.535, 1.661, 21.012], [5.168, 3.577, 18.206], [8.073, 5.154, 18.768], [0.458, 4.9, 15.946], [6.322, 5.079, 17.539], [9.068, 8.655, 22.696], [8.562, 8.47, 19.072], [2.71, 5.157, 22.872], [9.518, 6.615, 19.067], [2.395, 1.617, 19.215], [2.217, 10.316, 21.02], [9.84, 3.768, 14.904], [4.496, 6.857, 20.954], [5.358, 10.275, 18.154], [4.685, 10.549, 20.255], [0.342, 1.655, 23.769], [8.314, 1.768, 18.829], [1.05, 6.775, 16.993], [6.19, 9.036, 16.786], [4.18, 5.523, 18.806], [1.382, 3.402, 22.92], [0.341, 8.649, 23.767], [7.297, 10.248, 19.275], [2.105, 8.54, 16.409], [6.085, 1.679, 17.998], [8.484, 0.836, 12.37], [2.125, 3.304, 21.057], [8.891, 5.294, 16.878], [0.728, 10.386, 17.072], [2.519, 3.019, 16.378], [3.384, 9.158, 12.842], [8.444, 6.209, 15.993], [9.44, 10.228, 13.668], [6.134, 5.1, 11.159], [4.747, 8.446, 18.973], [0.472, 8.569, 14.658], [3.518, 1.396, 9.973], [3.736, 7.439, 16.431], [5.929, 4.289, 12.198], [3.582, 4.478, 14.608], [1.296, 5.012, 11.829], [9.124, 1.101, 17.158], [2.494, 1.829, 15.601], [6.643, 10.638, 10.726], [-0.31, 0.612, 16.44], [2.467, 4.229, 15.425], [7.84, 8.414, 11.519], [9.047, 3.335, 13.848]]}, "run_times": ["melt and quench of 2 cells with the learned potential PET-MAD, 64 runs (165 atoms): 2,003 to 8,393 s each on 4 vCPUs (AMD EPYC, Intel Xeon).", "r²SCAN relaxation, 128 runs (165 atoms): 113 to 844 s each on 16 vCPUs (AMD EPYC, Intel Xeon).", "HSE06 single point, 4 runs (165 atoms): 447 to 680 s each on 16 vCPUs (AMD EPYC, Intel Xeon)."]}